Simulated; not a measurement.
{"material": "HfO2, as a (111) film at -1% biaxial strain", "series": ["Fluorite oxides, in a cell of 32 formula units, as a (111) film at -1% strain: the host changes", "HfO2, in a cell of 32 formula units, as a film at -1% strain: the film's plane changes", "HfO2, in a cell of 32 formula units, as a (111) film: the strain changes"], "method": "Plane-wave PAW DFT in our DFT code, with static nuclei, in a neutral periodic cell of 32 formula units, Hf32O64. Structures were searched with the learned potential PET-MAD, which also proposed the steps, and relaxed on r²SCAN+rVV10's forces at the k-point (¼, ¼, ¼). Values in r²SCAN, PBEsol and LDA are each relaxed again in that functional, on its own lattice, and HSE06's are single points on the r²SCAN+rVV10 structures. Energies, gaps and charges are taken on four k-points that include Γ, after a search for lower electronic states, which also tries spin in the main method, and in the others if the gap is narrow. A gap is between the last filled and the first empty level there, a defect's included. The smooth cutoff is centred at 570 eV, or 510 eV in HSE06. The film is a bulk cell with no surfaces, whose plane is held at this strain from the same composition's stress-free polar phase (positive is tensile). It can stretch and shear out of that plane. The polar phase's long axis is a, its polar and spacer layers alternate along b, and its polar axis is c. Space groups are those of the pure oxides. Each phase was tested for a plateau by relaxing its atoms further, towards 0.001 eV/Å, and then its cell if they moved, and any fall of over 0.5 meV per formula unit was kept. Coordinations are Hoppe's effective ones, with their weighted bond lengths. Each rival phase is clamped to the same plane, in the lowest of the orientations that fit it best. The polar phase has the film's named orientation, and is listed again in its own lowest one, which is the fair match for its rivals. Lattices are in the first one's axes. The other methods keep the main one's orientations, which needn't be their lowest, as the functionals differ in how far they favour a denser one. A phase that wasn't found may last in an orientation that fits less well. Two cells' levels are lined up by the mean electrostatic potential at their O atoms. There is no vibrational, surface or interface energy.", "known_errors": ["The checks against measurements give mean differences, for r²SCAN+rVV10 unless another method is named. Our marks were set beforehand. A value's is in brackets, and changes between compositions or stresses have to be within 50% of their size, with 80% going the right way.", "The polar phase's lattice constants, against measured ones of HfO2 with Ce, Y or Zr and of ZrO2: 0.6% off on 16 values (mark 1%). This met our marks.", "The HSE06 gap, against a film of Hf0.5Zr0.5O2: 6% too high on 1 value (mark 10%). This met our marks.", "The tetragonal phase's energy over the monoclinic's at 0 K, against the heats of that change in hot HfO2 and ZrO2: 28% too high on 2 values (mark 30%); the change is 98% off. This missed our marks.", "Whether the dopants with which one lab found a high remanent polarisation (Y, La, Sr, Ba, Nd, Sm and Er) favour polar over monoclinic HfO2, at 6.25%, more than those with a low one (Al, Ga, In, Mg, Co and Ni): 42 of 42 pairs go the right way. This met our marks. The order within either group wasn't tested.", "Which way HfO2's phases move with more Y, Sr, Ba, Mg or Ce, against experiment: 5 of 6 go the right way. This met our marks. The wrong one is Mg's.", "Other dopants weren't checked, nor the effects of vacancies or strain.", "VASP's r²SCAN+rVV10 differs by 6% on 23 energies (of 36 meV per formula unit on average).", "In undoped crystals, on 33 energies (of 47 meV per formula unit on average), the differences from the RPA are 6% for r²SCAN+rVV10, 33% for r²SCAN, 13% for PBEsol, 35% for LDA and 50% for HSE06.", "A doped cell's stress-free phases are searched twice, the second time harder. So a lower form may remain.", "Another quasi-random arrangement of the dopants changed 84 energies between phases by 24% on average, and 28 meV per formula unit at most."], "doubts": ["Some of these results are doubtful; see the notes after them."], "energy_over_the_polar_phase_meV_per_formula_unit": {"monoclinic (P2₁/c)": {"r²SCAN+rVV10": 32.8, "r²SCAN": 10.8, "PBEsol": 20.7, "LDA": 41.3, "HSE06": -4.7, "methods_agree_on_the_sign": "no"}, "antipolar orthorhombic (Pbca)": {"r²SCAN+rVV10": -23.0, "r²SCAN": -19.4, "PBEsol": -19.7, "LDA": -21.4, "HSE06": -17.9, "methods_agree_on_the_sign": "yes"}, "tetragonal (P4₂/nmc)": {"r²SCAN+rVV10": 77.4, "r²SCAN": 63.4, "PBEsol": 71.5, "LDA": 64.4, "HSE06": 69.6, "methods_agree_on_the_sign": "yes"}, "best-oriented polar": {"r²SCAN+rVV10": 0.0, "r²SCAN": 0.0, "PBEsol": 0.0, "LDA": 0.0, "HSE06": 0.0, "methods_agree_on_the_sign": "too close to tell"}}, "lowest_of_these": {"r²SCAN+rVV10": "antipolar", "r²SCAN": "antipolar", "PBEsol": "antipolar", "LDA": "antipolar", "HSE06": "antipolar"}, "changes": {"from": "HfO2, as a (111) film at 0% biaxial strain", "the monoclinic (P2₁/c) phase's energy over that of the polar phase in the film's named orientation, in meV per formula unit": {"r²SCAN+rVV10": -14.3, "r²SCAN": -13.6, "PBEsol": -15.0, "LDA": -17.1, "HSE06": -14.4, "methods_agree_on_the_sign": "yes", "note": "In the other case a cell that this rests on has partly collapsed towards another phase or variant."}, "the antipolar orthorhombic (Pbca) phase's energy over that of the polar phase in the film's named orientation, in meV per formula unit": {"r²SCAN+rVV10": -3.9, "r²SCAN": -4.1, "PBEsol": -3.6, "LDA": -3.3, "HSE06": -3.9, "methods_agree_on_the_sign": "yes"}, "the tetragonal (P4₂/nmc) phase's energy over that of the polar phase in the film's named orientation, in meV per formula unit": {"r²SCAN+rVV10": -4.4, "r²SCAN": -19.6, "PBEsol": -4.4, "LDA": -5.2, "HSE06": -8.1, "methods_agree_on_the_sign": "yes"}, "the best-oriented polar phase's energy over that of the polar phase in the film's named orientation, in meV per formula unit": {"r²SCAN+rVV10": 0.0, "r²SCAN": 0.0, "PBEsol": 0.0, "LDA": 0.0, "HSE06": 0.0, "methods_agree_on_the_sign": "too close to tell"}, "the polar phase's gap, in eV": {"r²SCAN+rVV10": 0.01, "r²SCAN": 0.01, "PBEsol": 0.01, "LDA": 0.01, "HSE06": 0.01, "methods_agree_on_the_sign": "too close to tell"}, "the polar phase's last filled and first empty levels, in eV": {"HSE06": [0.0, 0.01]}}, "phases": {"polar orthorhombic (Pca2₁)": {"search": "PET-MAD relaxed 1 start, of which 1 kept this phase, and r²SCAN+rVV10 refined 1.", "r²SCAN+rVV10": {"a_b_c_A": [5.207, 4.999, 5.027], "angles_deg": [89.3, 89.3, 89.3], "volume_per_cation_site_A3": 32.71, "by_element": {"Hf": {"coordination": 6.8, "bond_A": 2.125, "bader_charge_e": 2.73}, "O": {"coordination": 3.4, "bond_A": 2.123, "bader_charge_e": -1.36}}, "mean_anion_shifts_from_fluorite_A": {"tetragonal_along_a": 0.348, "polar_along_c": 0.293, "antipolar_along_c": 0.291}, "mean_stress_in_the_plane_GPa": -4.3}, "r²SCAN": {"a_b_c_A": [5.222, 5.011, 5.043], "angles_deg": [89.3, 89.3, 89.3]}, "PBEsol": {"a_b_c_A": [5.205, 4.999, 5.025], "angles_deg": [89.3, 89.3, 89.3]}, "LDA": {"a_b_c_A": [5.159, 4.959, 4.981], "angles_deg": [89.3, 89.3, 89.3]}, "gap_eV": {"r²SCAN+rVV10": 4.99, "r²SCAN": 4.99, "PBEsol": 4.39, "LDA": 4.38, "HSE06": 6.15}}, "monoclinic (P2₁/c)": {"search": "PET-MAD relaxed 2 starts, of which 2 kept this phase, and r²SCAN+rVV10 refined 2.", "r²SCAN+rVV10": {"a_b_c_A": [5.033, 5.151, 5.363], "angles_deg": [84.1, 87.5, 89.6], "volume_per_cation_site_A3": 34.54, "by_element": {"Hf": {"coordination": 6.3, "bond_A": 2.112, "bader_charge_e": 2.73}, "O": {"coordination": 3.3, "bond_A": 2.116, "bader_charge_e": -1.36}}, "mean_stress_in_the_plane_GPa": -0.3}, "r²SCAN": {"a_b_c_A": [5.047, 5.162, 5.382], "angles_deg": [84.1, 87.5, 89.6]}, "PBEsol": {"a_b_c_A": [5.037, 5.15, 5.362], "angles_deg": [84.1, 87.4, 89.5]}, "LDA": {"a_b_c_A": [4.995, 5.11, 5.312], "angles_deg": [84.1, 87.4, 89.5]}, "gap_eV": {"r²SCAN+rVV10": 5.16, "r²SCAN": 5.13, "PBEsol": 4.5, "LDA": 4.49, "HSE06": 6.31}, "last_filled_and_first_empty_levels'_shifts_from_the_polar_phase_eV": {"HSE06": [-0.13, 0.03]}}, "antipolar orthorhombic (Pbca)": {"search": "PET-MAD relaxed 3 starts, of which 3 kept this phase, and r²SCAN+rVV10 refined 2.", "r²SCAN+rVV10": {"a_b_c_A": [5.203, 4.98, 5.029], "angles_deg": [89.5, 89.3, 89.6], "volume_per_cation_site_A3": 32.57, "by_element": {"Hf": {"coordination": 6.9, "bond_A": 2.128, "bader_charge_e": 2.73}, "O": {"coordination": 3.5, "bond_A": 2.126, "bader_charge_e": -1.36}}, "mean_stress_in_the_plane_GPa": -3.5}, "r²SCAN": {"a_b_c_A": [5.215, 4.994, 5.044], "angles_deg": [89.4, 89.4, 89.6]}, "PBEsol": {"a_b_c_A": [5.201, 4.98, 5.027], "angles_deg": [89.4, 89.3, 89.6]}, "LDA": {"a_b_c_A": [5.159, 4.939, 4.983], "angles_deg": [89.5, 89.3, 89.5]}, "gap_eV": {"r²SCAN+rVV10": 4.91, "r²SCAN": 4.9, "PBEsol": 4.3, "LDA": 4.3, "HSE06": 6.08}, "last_filled_and_first_empty_levels'_shifts_from_the_polar_phase_eV": {"HSE06": [-0.13, -0.2]}}, "tetragonal (P4₂/nmc)": {"search": "PET-MAD relaxed 3 starts, of which 1 kept this phase, and r²SCAN+rVV10 refined 1.", "r²SCAN+rVV10": {"a_b_c_A": [5.178, 5.033, 5.035], "angles_deg": [88.8, 89.5, 89.3], "volume_per_cation_site_A3": 32.79, "by_element": {"Hf": {"coordination": 6.6, "bond_A": 2.136, "bader_charge_e": 2.74}, "O": {"coordination": 3.3, "bond_A": 2.136, "bader_charge_e": -1.37}}, "mean_stress_in_the_plane_GPa": -2.0}, "r²SCAN": {"a_b_c_A": [5.134, 5.11, 5.115], "angles_deg": [87.4, 89.5, 89.2]}, "PBEsol": {"a_b_c_A": [5.172, 5.031, 5.033], "angles_deg": [88.8, 89.6, 89.3]}, "LDA": {"a_b_c_A": [5.106, 4.989, 4.991], "angles_deg": [88.8, 89.8, 89.6]}, "gap_eV": {"r²SCAN+rVV10": 5.18, "r²SCAN": 4.62, "PBEsol": 4.54, "LDA": 4.46, "HSE06": 6.32}, "last_filled_and_first_empty_levels'_shifts_from_the_polar_phase_eV": {"HSE06": [-0.11, 0.05]}}, "non-polar orthorhombic (Pbcn)": {"search": "PET-MAD relaxed 2 starts, of which 0 kept this phase, and r²SCAN+rVV10 refined 1.", "not_found": "In r²SCAN+rVV10 it relaxed to a structure nearer to the monoclinic phase. It ended 0.16 Å rms from the pure monoclinic phase, with 0 atoms over 0.7 Å from its sites, and 31% of the way to the Pbcn phase. That end lies at +32.8 meV per formula unit from the polar phase."}, "best-oriented polar": {"search": "PET-MAD relaxed 4 starts, of which 4 kept this phase, and r²SCAN+rVV10 refined 1.", "r²SCAN+rVV10": {"a_b_c_A": [5.207, 4.999, 5.027], "angles_deg": [89.3, 89.3, 89.3], "volume_per_cation_site_A3": 32.71, "by_element": {"Hf": {"coordination": 6.8, "bond_A": 2.125, "bader_charge_e": 2.73}, "O": {"coordination": 3.4, "bond_A": 2.123, "bader_charge_e": -1.36}}, "mean_stress_in_the_plane_GPa": -4.3}, "r²SCAN": {"a_b_c_A": [5.222, 5.011, 5.043], "angles_deg": [89.3, 89.3, 89.3]}, "PBEsol": {"a_b_c_A": [5.205, 4.999, 5.025], "angles_deg": [89.3, 89.3, 89.3]}, "LDA": {"a_b_c_A": [5.159, 4.959, 4.981], "angles_deg": [89.3, 89.3, 89.3]}, "gap_eV": {"r²SCAN+rVV10": 4.99, "r²SCAN": 4.99, "PBEsol": 4.39, "LDA": 4.38, "HSE06": 6.15}, "last_filled_and_first_empty_levels'_shifts_from_the_polar_phase_eV": {"HSE06": [0.0, 0.0]}}}, "r²SCAN+rVV10_structure_of_the_polar_phase": {"cell_A": [[10.414, 0.062, 0.068], [0.056, 9.998, 0.068], [0.056, 0.062, 10.053]], "fractional_positions": {"Hf": "0.0161 0.0083 0.0003; 0.0161 0.0083 0.5003; 0.9835 0.2412 0.2494; 0.9835 0.2412 0.7494; 0.0161 0.5083 0.0003; 0.0161 0.5083 0.5003; 0.9835 0.7412 0.2494; 0.9835 0.7412 0.7494; 0.2339 0.0097 0.2504; 0.2339 0.0097 0.7504; 0.2666 0.2408 0.0000; 0.2666 0.2408 0.5000; 0.2339 0.5097 0.2504; 0.2338 0.5097 0.7504; 0.2666 0.7408 0.0000; 0.2666 0.7408 0.5000; 0.5161 0.0083 0.0003; 0.5161 0.0083 0.5003; 0.4835 0.2412 0.2494; 0.4835 0.2412 0.7494; 0.5161 0.5083 0.0003; 0.5161 0.5083 0.5003; 0.4835 0.7412 0.2494; 0.4835 0.7412 0.7494; 0.7338 0.0097 0.2504; 0.7339 0.0097 0.7504; 0.7666 0.2408 0.0000; 0.7666 0.2408 0.5000; 0.7339 0.5097 0.2504; 0.7338 0.5097 0.7504; 0.7666 0.7408 0.0000; 0.7666 0.7408 0.5000", "O": "0.1313 0.1461 0.1247; 0.1180 0.1467 0.3753; 0.1313 0.1461 0.6247; 0.1180 0.1467 0.8753; 0.0655 0.4127 0.1840; 0.1851 0.4123 0.4331; 0.0655 0.4127 0.6840; 0.1851 0.4123 0.9331; 0.1313 0.6461 0.1247; 0.1180 0.6467 0.3753; 0.1314 0.6461 0.6247; 0.1180 0.6467 0.8753; 0.0655 0.9127 0.1840; 0.1851 0.9123 0.4331; 0.0655 0.9127 0.6840; 0.1851 0.9123 0.9331; 0.3819 0.1046 0.1256; 0.3678 0.1043 0.3751; 0.3819 0.1046 0.6256; 0.3679 0.1043 0.8751; 0.3149 0.3384 0.1825; 0.4355 0.3384 0.4330; 0.3148 0.3384 0.6825; 0.4355 0.3384 0.9330; 0.3819 0.6046 0.1256; 0.3678 0.6043 0.3751; 0.3819 0.6046 0.6256; 0.3678 0.6043 0.8751; 0.3148 0.8384 0.1825; 0.4355 0.8384 0.4330; 0.3148 0.8383 0.6825; 0.4355 0.8384 0.9330; 0.6314 0.1461 0.1247; 0.6180 0.1467 0.3753; 0.6313 0.1461 0.6247; 0.6180 0.1467 0.8753; 0.5655 0.4127 0.1840; 0.6851 0.4123 0.4331; 0.5655 0.4127 0.6840; 0.6851 0.4123 0.9331; 0.6313 0.6461 0.1247; 0.6180 0.6467 0.3753; 0.6313 0.6461 0.6247; 0.6180 0.6467 0.8753; 0.5655 0.9127 0.1840; 0.6851 0.9123 0.4331; 0.5655 0.9127 0.6840; 0.6851 0.9123 0.9331; 0.8819 0.1046 0.1256; 0.8678 0.1043 0.3751; 0.8819 0.1046 0.6256; 0.8679 0.1043 0.8751; 0.8149 0.3384 0.1825; 0.9355 0.3384 0.4330; 0.8148 0.3384 0.6825; 0.9355 0.3384 0.9330; 0.8819 0.6046 0.1256; 0.8679 0.6043 0.3751; 0.8819 0.6046 0.6256; 0.8679 0.6043 0.8751; 0.8148 0.8384 0.1825; 0.9355 0.8384 0.4330; 0.8148 0.8383 0.6825; 0.9355 0.8384 0.9330"}}, "notes_on_the_results": {"doubts": ["The cell that is listed as the monoclinic phase is strongly distorted, and lies 29% of the way to the tetragonal phase.", "Of the Hf and Zr that could have eight bonds in the tetragonal cell, fewer keep them in r²SCAN (0%) than in r²SCAN+rVV10 (100%). So that cell has distorted there, and part of the difference between the functionals is one of structure."]}, "run_times": ["one phase's search with PET-MAD, and its r²SCAN+rVV10 relaxations in our DFT code, 5 runs (96 atoms): 79 to 106 s each on 4 vCPUs (AMD EPYC).", "tighter r²SCAN+rVV10 relaxations of the phases in our DFT code, 6 runs (96 atoms): 50 to 199 s each on 8 vCPUs (AMD EPYC, Intel Xeon).", "one phase's r²SCAN+rVV10 relaxations in our DFT code as a clamped film, with starts and steps from PET-MAD, 6 runs (96 atoms): 82 to 222 s each on 4 vCPUs (AMD EPYC).", "r²SCAN+rVV10 single points in our DFT code, with a search for lower electronic states and Bader charges (96 atoms): 1,176 s on 16 vCPUs (AMD EPYC).", "the phases, bands and saddle relaxed again in r²SCAN, in our DFT code, with steps from PET-MAD (96 atoms): 2,043 s on 8 vCPUs (AMD EPYC).", "tighter r²SCAN relaxations of the phases in our DFT code (96 atoms): 1,404 s on 8 vCPUs (Intel Xeon).", "r²SCAN single points in our DFT code, with a search for lower electronic states (96 atoms): 573 s on 16 vCPUs (Intel Xeon 6975P-C).", "the phases, bands and saddle relaxed again in PBEsol, in our DFT code, with steps from PET-MAD (96 atoms): 1,352 s on 8 vCPUs (AMD EPYC).", "tighter PBEsol relaxations of the phases in our DFT code (96 atoms): 168 s on 8 vCPUs (AMD EPYC).", "PBEsol single points in our DFT code, with a search for lower electronic states (96 atoms): 125 s on 16 vCPUs (AMD EPYC).", "the phases, bands and saddle relaxed again in LDA, in our DFT code, with steps from PET-MAD (96 atoms): 1,826 s on 8 vCPUs (AMD EPYC).", "tighter LDA relaxations of the phases in our DFT code (96 atoms): 239 s on 8 vCPUs (AMD EPYC).", "LDA single points in our DFT code, with a search for lower electronic states (96 atoms): 125 s on 16 vCPUs (AMD EPYC).", "HSE06 single points in our DFT code, with a search for lower electronic states (96 atoms): 72 s on one H200.", "r²SCAN+rVV10 single points in our DFT code, with a search for lower electronic states (96 atoms): 233 s on 16 vCPUs (Intel Xeon).", "HSE06 single points in our DFT code, with a search for lower electronic states (96 atoms): 76 s on one H100."]}